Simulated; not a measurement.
{"formula": "K3Y(BO3)2", "space_group": "Pnnm", "property": "Seebeck coefficient against doping and temperature", "of": {"carriers": "holes"}, "method": {"name": "Boltzmann equation at a constant relaxation time, on r²SCAN's bands with spin–orbit coupling", "program": "The DFT code and BoltzTraP2 26.3.1", "known_error": "In our only tests with gaps over 1 eV in r²SCAN, on three oxides and TiCoSb, whose gaps reach 2.2 eV, it fell short of all 14 measured coefficients, typically by a third. Our checks add no k-points between the lines that a note describes, so a value can occasionally be off by several times what they show, above all where many bands cross near an edge, as in a supercell."}, "notes": ["Each mass is that of one parabolic band with as many holes and the same conductivity or Seebeck coefficient.", "The values without an axis are for grains of all orientations side by side.", "While one sign of carrier conducts, the coefficient depends on how the relaxation time changes with energy, and not on its length. The second set of values has scattering in proportion to the density of states, which in doped crystals missed measurements by more, nearly always falling short, and sometimes had the wrong sign.", "The highest power factor is sought among the dopings of 10¹⁷ to 10²¹ per cm³ that give the coefficient the carriers' own sign, and leave the Fermi level within 0.5 eV of the gap.", "Doping only moves the Fermi level in the static crystal's bands, which is crude at 10²¹ per cm³. Phonon drag and polarons are left out, and whether the crystal can be so doped or so heated isn't calculated.", "The remaining notes are on the crystal's structure and ground state.", "The gap in r²SCAN is typically 20 to 30% too narrow, by our tests."], "values": {"net_doping_per_cm3": [1e+18, 1e+19, 1e+20, 1e+21], "seebeck_coefficient_microvolt_per_K": {"300 K": [615, 417, 226, 76], "600 K": [703, 505, 309, 128], "900 K": [747, 549, 352, 160]}, "seebeck_coefficient_with_scattering_by_density_of_states_microvolt_per_K": {"300 K": [565, 368, 179, 39], "600 K": [649, 451, 256, 80], "900 K": [696, 498, 301, 113]}, "seebeck_coefficient_by_axis_microvolt_per_K": {"a": {"300 K": [null, null, null, 71], "600 K": [697, 499, 302, 119], "900 K": [739, 541, 343, 150]}, "b": {"300 K": [614, 416, 224, 73], "600 K": [696, 498, 301, 116], "900 K": [735, 536, 338, 144]}, "c": {"300 K": [616, 418, 227, 80], "600 K": [710, 512, 316, 138], "900 K": [758, 560, 363, 173]}}, "conductivity_over_relaxation_time_1e18_per_ohm_m_s": {"300 K": [0.013, 0.13, 1.3, 12], "600 K": [0.012, 0.12, 1.2, 10], "900 K": [0.01, 0.1, 0.99, 8.8]}, "conductivity_over_relaxation_time_by_axis_1e18_per_ohm_m_s": {"a": {"300 K": [null, null, null, 2.9], "600 K": [0.0029, 0.029, 0.29, 2.5], "900 K": [0.0024, 0.024, 0.24, 2.1]}, "b": {"300 K": [0.017, 0.17, 1.7, 15], "600 K": [0.015, 0.15, 1.5, 13], "900 K": [0.012, 0.12, 1.2, 10]}, "c": {"300 K": [0.019, 0.19, 1.9, 18], "600 K": [0.018, 0.18, 1.8, 16], "900 K": [0.016, 0.16, 1.6, 14]}}, "fermi_level_below_the_valence_band_top_eV": {"300 K": [-0.12, -0.06, 0.01, 0.13], "600 K": [-0.3, -0.18, -0.06, 0.1], "900 K": [-0.5, -0.32, -0.14, 0.07]}, "conductivity_mass_in_electron_masses": {"300 K": [2.1, 2.1, 2.1, 2.4], "600 K": [2.4, 2.4, 2.4, 2.7], "900 K": [2.8, 2.8, 2.8, 3.2]}, "seebeck_mass_in_electron_masses": {"300 K": [2.6, 2.6, 2.6, 2.6], "600 K": [2.5, 2.5, 2.5, 2.4], "900 K": [2.4, 2.4, 2.4, 2.2]}, "highest_power_factor_over_relaxation_time_1e10_W_per_m_K2_s": {"300 K": 8.1, "600 K": 18, "900 K": 23}, "doping_at_that_power_factor_per_cm3": {"300 K": 3e+20, "600 K": 6e+20, "900 K": 8e+20}, "seebeck_coefficient_at_that_power_factor_microvolt_per_K": {"300 K": 139, "600 K": 161, "900 K": 178}, "gap_of_these_bands_eV": 3.75}, "structure": {"cell": {"a": 6.8, "b": 9.366, "c": 5.533}, "sites": [["K", "2a", 0, 0, 0], ["K", "4g", 0.2286, 0.3322, 0], ["Y", "2d", 0, 0.5, 0.5], ["B", "4g", 0.2366, 0.666, 0], ["O", "4g", 0.3071, 0.8046, 0], ["O", "8h", 0.2002, 0.5968, 0.2164]], "relaxed_in": "r²SCAN", "starting_structure": "a calculated one from the Materials Project"}, "ground_state": {"method": "r²SCAN", "program": "dft", "energy_above_hull_meV_per_atom": 0, "magnetic_order": "none"}, "notes_on_the_results": {"notes": ["The bands have a gap of 3.75 eV, against a gap of 3.75 eV without spin–orbit coupling.", "Within 0.3 eV of their top, the valence bands have maxima at Γ (one valley) and at the zone-boundary point k = (0.5, 0, 0) (one valley, 0.09 eV lower). Here k is in the reciprocal axes of the conventional cell. Valleys with a barrier of under 15 meV between them count as one. Where two bands cross, the interpolation can make the crossing look like a valley.", "The sums count the calculated bands' states within 1.2 eV of the band edges, with BoltzTraP2's limit on the Fermi function's argument (fd._FD_XMAX) set to 60. For the second set, our script finds the mean squared velocity at each energy in bins of 0.005 meV, on up to eight randomly shifted k-meshes.", "BoltzTraP2 interpolated the bands from 302 k-points that symmetry leaves distinct, and misses further points near the edges by about 1 meV. The crystal's lattice planes lie up to 9.4 Å apart, so each k-point near a band edge was put on a line of 12 across the zone, at right angles to those planes. As a check, the sums were repeated with lines of half as many, and with a Fourier series that is smoother from one line to the next, each time with other random shifts. That changes the given tables of Seebeck coefficients and conductivities by 4% or less, with a coefficient's size taken as at least 86 μV/K and at most 500. Any that it changes by over 5%, or doesn't give, is null, as is an axis's coefficient wherever its conductivity is. So is any mass or power factor that rests on one, or itself changes by over 10%, or whose best doping isn't settled."]}, "run_times": {"this_property": ["r²SCAN+SOC single point with band energies, 3 runs (24 atoms, 36 k-points): from 21 s (bands at 30 k-points) to 50 s (bands at 78 k-points) on 16 vCPUs (AMD EPYC), summing to 1.8 min.", "r²SCAN+SOC single point with band energies (24 atoms, 36 k-points, bands at 195 k-points): 3.7 min on 16 vCPUs (Intel Xeon).", "BoltzTraP2, band interpolation and Boltzmann transport, 3 runs (24 atoms, 10 bands): from 12 s to 16 s (both of those: 302 irreducible k-points) on 4 vCPUs (Intel Xeon), summing to 42 s.", "BoltzTraP2, band interpolation and search for valleys (24 atoms, 10 bands, 113 irreducible k-points): 2 s on 4 vCPUs (Intel Xeon).", "Together these used 91 vCPU-minutes."]}}